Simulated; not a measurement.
{"formula": "C12H21NO4", "space_group": "P1", "property": "relaxed structure and formation energy", "method": {"name": "r²SCAN+rVV10", "program": "dft", "known_error": "On molecular and organic crystals with hydrogen in our tests, none with a Hubbard U, it put 14 formation energies 0.1 eV per atom below their measured enthalpies, and made volumes 5% too small, on average. Its competing phases and elements may have used any of our builds. Put on one zero, their energies agreed within 0.13 meV per atom in nine of ten, but about one magnetic run in fifty ended in another state."}, "notes": ["The hull is built from a list of measured and predicted phases of these elements, in the same method. Most of those were relaxed by a learned potential and then loosely by DFT, which in a few left the potential's cell as it was.", "The formation energy leaves out zero-point energy, which matters with so much hydrogen, and in our tests those of compounds rich in N–H bonds lay 0.06 to 0.19 eV per atom below their measured enthalpies.", "The cohesive energy is relative to free atoms, and not to free molecules.", "An organic compound can lie far above the hull and still keep, since its bonds change only over high barriers.", "The groups are judged by their atoms' distances, and leave out bonds to metals.", "A label such as C1 counts that element's sites, in the structure's order.", "The formation energy is relative to graphite, H₂ molecules, O₂ molecules and N₂ molecules.", "Our list of phases has no other structure of this formula, so none was compared.", "In a crystal of molecules, the gap in r²SCAN+rVV10 was typically 35 to 45% narrower than by G₀W₀ in our tests."], "structure": {"cell": {"a": 5.985, "b": 10.873, "c": 11.296, "alpha": 118.14, "beta": 99.38, "gamma": 93.7}, "sites": [["C", "1a", 0, 0, 0], ["C", "1a", -0.0145, 0.4542, 0.4638], ["C", "1a", -0.0092, 0.6277, 0.707], ["C", "1a", 0.0666, 0.5826, 0.0057], ["C", "1a", 0.1324, 0.5372, 0.6086], ["C", "1a", 0.1829, 0.2956, 0.0609], ["C", "1a", 0.2435, 0.9075, 0.2078], ["C", "1a", 0.2477, 0.7763, 0.468], ["C", "1a", 0.2489, 0.4398, 0.651], ["C", "1a", 0.315, 0.1984, 0.0961], ["C", "1a", 0.33, 0.1222, 0.6777], ["C", "1a", 0.4527, 0.1149, 0.9914], ["C", "1a", 0.4709, 0.2802, 0.2384], ["C", "1a", 0.4544, 0.7333, 0.7069], ["C", "1a", 0.5008, 0.8257, 0.5487], ["C", "1a", 0.539, 0.6946, 0.4191], ["C", "1a", 0.5801, 0.1037, 0.6763], ["C", "1a", 0.6127, 0.9626, 0.5595], ["C", "1a", 0.6873, 0.5143, 0.0432], ["C", "1a", 0.7104, 0.2211, 0.6637], ["C", "1a", 0.8289, 0.6212, 0.022], ["C", "1a", 0.8362, 0.7685, 0.144], ["C", "1a", 0.9838, 0.8909, 0.1482], ["C", "1a", 0.999, 0.0268, 0.2858], ["H", "1a", 0.0526, 0.4764, 0.9188], ["H", "1a", 0.0752, 0.3454, 0.1344], ["H", "1a", 0.0765, 0.2396, 0.957], ["H", "1a", 0.0804, 0.384, 0.3917], ["H", "1a", 0.0934, 0.6919, 0.811], ["H", "1a", 0.157, 0.5834, 0.0983], ["H", "1a", 0.171, 0.6548, -0.0134], ["H", "1a", 0.1177, 0.3583, 0.6397], ["H", "1a", 0.3058, 0.3793, 0.0691], ["H", "1a", 0.2948, 0.8241, 0.2286], ["H", "1a", 0.2337, 0.0408, 0.6886], ["H", "1a", 0.2442, 0.1181, 0.5826], ["H", "1a", 0.361, 0.9383, 0.159], ["H", "1a", 0.3468, 0.4968, 0.757], ["H", "1a", 0.3451, 0.0522, 0.8885], ["H", "1a", 0.3755, 0.3402, 0.3159], ["H", "1a", 0.3207, 0.225, 0.7637], ["H", "1a", 0.3628, 0.3866, 0.5829], ["H", "1a", 0.5393, 0.0448, 0.0208], ["H", "1a", 0.5152, 0.5397, 0.0523], ["H", "1a", 0.6019, 0.3543, 0.2376], ["H", "1a", 0.5841, 0.1879, -0.0106], ["H", "1a", 0.5569, 0.2094, 0.2668], ["H", "1a", 0.5705, 0.6044, 0.4331], ["H", "1a", 0.5518, 0.9594, 0.4611], ["H", "1a", 0.6704, 0.407, 0.9578], ["H", "1a", 0.6536, 0.7145, 0.3626], ["H", "1a", 0.6866, 0.9007, 0.7542], ["H", "1a", 0.661, 0.7922, 0.1444], ["H", "1a", 0.6614, 0.1107, 0.7741], ["H", "1a", 0.6455, 0.2122, 0.5632], ["H", "1a", 0.7698, 0.5149, 0.1376], ["H", "1a", 0.6914, 0.3255, 0.7429], ["H", "1a", 0.7403, 0.6184, 0.9276], ["H", "1a", 0.7965, 0.9581, 0.569], ["H", "1a", 0.7713, 0.8309, 0.952], ["H", "1a", 0.8995, 0.7675, 0.2402], ["H", "1a", 0.8398, 0.3884, 0.4633], ["H", "1a", 0.8509, 0.5592, 0.7086], ["H", "1a", 0.893, 0.214, 0.6733], ["H", "1a", 0.9173, 0.6976, 0.6724], ["H", "1a", 0.9239, 0.5265, 0.4288], ["O", "1a", 0.0615, 0.805, 0.4833], ["O", "1a", 0.1559, 0.098, 0.1094], ["O", "1a", 0.2234, 0.0306, 0.3368], ["O", "1a", 0.306, 0.6313, 0.5959], ["O", "1a", 0.2971, 0.6738, 0.3509], ["O", "1a", 0.5004, 0.7398, 0.82], ["O", "1a", 0.8732, 0.1052, 0.3417], ["O", "1a", 0.9404, 0.0006, 0.8912], ["N", "1a", 0.5512, 0.83, 0.6791], ["N", "1a", 0.9129, 0.8977, 0.0241]], "relaxed_in": "r²SCAN+rVV10", "before_relaxation": {"source": "a measured one from the Crystallography Open Database", "space_group": "P1", "cell": {"a": 6.164, "b": 11.202, "c": 11.691, "alpha": 115.94, "beta": 100.62, "gamma": 95.36}, "sites": [["C", "1a", 0, 0, 0], ["C", "1a", 0.0014, 0.4607, 0.4716], ["C", "1a", 0.0083, 0.6123, 0.704], ["C", "1a", 0.0423, 0.6044, 0.0268], ["C", "1a", 0.1468, 0.5395, 0.6128], ["C", "1a", 0.153, 0.2882, 0.0571], ["C", "1a", 0.2224, 0.9206, 0.2162], ["C", "1a", 0.269, 0.7814, 0.4719], ["C", "1a", 0.2731, 0.4502, 0.6497], ["C", "1a", 0.2962, 0.2024, 0.0942], ["C", "1a", 0.3681, 0.1133, 0.6642], ["C", "1a", 0.4351, 0.1364, 0.9965], ["C", "1a", 0.4479, 0.2806, 0.2298], ["C", "1a", 0.4578, 0.7359, 0.7081], ["C", "1a", 0.5105, 0.8278, 0.5545], ["C", "1a", 0.5432, 0.7, 0.435], ["C", "1a", 0.6084, 0.0932, 0.6714], ["C", "1a", 0.6327, 0.9579, 0.565], ["C", "1a", 0.6604, 0.5347, 0.0468], ["C", "1a", 0.7525, 0.2082, 0.666], ["C", "1a", 0.8127, 0.6386, 0.0308], ["C", "1a", 0.8159, 0.7788, 0.141], ["C", "1a", 0.9692, 0.8987, 0.1478], ["C", "1a", 0.9796, 0.0257, 0.2703], ["H", "1a", 0.028, 0.5152, 0.9564], ["H", "1a", 0.0587, 0.3204, 0.1166], ["H", "1a", 0.0607, 0.2349, 0.9691], ["H", "1a", 0.0925, 0.4146, 0.4143], ["H", "1a", 0.1038, 0.6666, 0.7909], ["H", "1a", 0.1127, 0.6075, 0.1086], ["H", "1a", 0.1329, 0.6689, 0.0127], ["H", "1a", 0.1723, 0.3679, 0.6265], ["H", "1a", 0.2484, 0.3639, 0.0619], ["H", "1a", 0.2603, 0.8468, 0.2332], ["H", "1a", 0.2802, 0.0405, 0.6684], ["H", "1a", 0.3064, 0.1143, 0.5831], ["H", "1a", 0.3256, 0.9444, 0.1727], ["H", "1a", 0.3393, 0.4954, 0.7427], ["H", "1a", 0.3411, 0.0964, 0.9086], ["H", "1a", 0.3611, 0.2941, 0.2933], ["H", "1a", 0.365, 0.1978, 0.7367], ["H", "1a", 0.3897, 0.4294, 0.6039], ["H", "1a", 0.4954, 0.0675, 0.0124], ["H", "1a", 0.5111, 0.5535, 0.0403], ["H", "1a", 0.5182, 0.3668, 0.2419], ["H", "1a", 0.5564, 0.2036, 0.007], ["H", "1a", 0.5614, 0.2309, 0.2414], ["H", "1a", 0.5676, 0.6255, 0.4538], ["H", "1a", 0.5827, 0.9571, 0.4809], ["H", "1a", 0.6564, 0.4456, 0.9789], ["H", "1a", 0.6568, 0.7195, 0.3947], ["H", "1a", 0.6571, 0.8938, 0.7411], ["H", "1a", 0.6634, 0.795, 0.1318], ["H", "1a", 0.6687, 0.0965, 0.7566], ["H", "1a", 0.7013, 0.2051, 0.5819], ["H", "1a", 0.7178, 0.5396, 0.1311], ["H", "1a", 0.74, 0.2934, 0.734], ["H", "1a", 0.7452, 0.6361, 0.9469], ["H", "1a", 0.7919, 0.9553, 0.5778], ["H", "1a", 0.8105, 0.8374, 0.9614], ["H", "1a", 0.8611, 0.7771, 0.2242], ["H", "1a", 0.8824, 0.3957, 0.467], ["H", "1a", 0.8964, 0.5475, 0.7052], ["H", "1a", 0.9069, 0.1983, 0.6787], ["H", "1a", 0.9358, 0.6695, 0.6743], ["H", "1a", 0.9379, 0.5224, 0.445], ["O", "1a", 0.0904, 0.8093, 0.4803], ["O", "1a", 0.1555, 0.0944, 0.1016], ["O", "1a", 0.1914, 0.0363, 0.3308], ["O", "1a", 0.3022, 0.6401, 0.6025], ["O", "1a", 0.3129, 0.685, 0.3639], ["O", "1a", 0.5018, 0.741, 0.8152], ["O", "1a", 0.855, 0.0992, 0.3123], ["O", "1a", 0.9386, 0.0008, 0.8943], ["N", "1a", 0.5563, 0.8281, 0.6784], ["N", "1a", 0.911, 0.9029, 0.0245]]}}, "values": {"formation_energy_eV_per_atom": -0.328, "energy_above_hull_meV_per_atom": 133, "cohesive_energy_eV_per_atom": 4.48, "band_gap_eV": 5.18, "gap_is_direct": false, "least_direct_gap_eV": 5.24, "density_g_per_cm3": 1.28, "volume_Å3_per_atom": 8.3, "magnetic_order": "none", "covalent_groups_of_non_metals_per_formula_unit": {"C12H21NO4": 1}, "dimensions_of_bonding": 0, "is_polar": true, "nearest_neighbours_Å": {"H–N": 1.02, "C–H": 1.09, "C–O": 1.19, "C–N": 1.35}, "neighbours": {"C1 and C14": "2 O at 1.23 to 1.34 Å and 1 N at 1.35 to 1.36 Å", "C2, C3, C4, C6, C9, C11, C12, C13, C19 and C20": "3 H at 1.09 to 1.10 Å and 1 C at 1.52 to 1.53 Å", "C5 and C10": "1 O at 1.48 Å and 3 C at 1.52 Å", "C7 and C16": "2 H at 1.09 Å (113° apart), 1 O at 1.47 Å and 1 C at 1.55 Å (O–C–C 90°)", "C8 and C24": "2 O (1 at 1.19 and 1 at 1.36 Å) (126 to 128° apart) and 1 C at 1.54 to 1.55 Å", "C15 and C23": "1 N at 1.43 Å and 3 C at 1.53 to 1.55 Å", "C17 and C21": "1 H at 1.10 Å and 3 C at 1.52 to 1.53 Å", "C18 and C22": "2 H at 1.09 to 1.10 Å (106 to 107° apart) and 2 C at 1.53 Å (C–C–C 116 to 118°)", "H1, H2, H3, H4, H5, H6, H7, H8, H9, H10, H11, H12, H13, H14, H15, H16, H17, H18, H19, H20, H21, H22, H23, H24, H25, H26, H27, H29, H30, H31, H32, H33, H34, H35, H37, H38, H39, H40, H41 and H42": "1 C at 1.09 to 1.10 Å", "H28 and H36": "1 N at 1.02 Å, facing 1 O at 1.82 to 1.86 Å (N–H···O 169 to 170°)", "O1, O6, O7 and O8": "1 C at 1.19 to 1.23 Å", "O2 and O4": "2 C at 1.34 to 1.48 Å (121° apart)", "O3 and O5": "2 C at 1.36 to 1.47 Å (92° apart)", "N1 and N2": "1 H at 1.02 Å and 2 C at 1.35 to 1.43 Å (C–N–C 125°)"}, "lowest_mixture_of_other_formulas": [{"formula": "CH4", "space_group": "I-43m", "share_of_atoms": 0.329, "formation_energy_eV_per_atom": -0.258, "structure_is_from": "the Materials Project"}, {"formula": "C", "share_of_atoms": 0.25}, {"formula": "H2O", "space_group": "R-3", "share_of_atoms": 0.237, "formation_energy_eV_per_atom": -1.067, "structure_is_from": "the Materials Project"}, {"formula": "NH3·H2O", "space_group": "Pbca", "share_of_atoms": 0.184, "formation_energy_eV_per_atom": -0.675}], "energy_above_that_mixture_meV_per_atom": 133}, "measured": ["Measured at 293 K: a = 6.164 Å, b = 11.202 Å, c = 11.691 Å, α = 115.94°, β = 100.62° and γ = 95.36° (Acta Crystallographica E, 2008; COD 2217282). The relaxed volume is 9.8% smaller. In the measured cell, the relaxed fractional coordinates put the farthest atom 0.54 Å from its measured place."], "notes_on_the_results": {"notes": ["DFT reaches this structure both by itself and after a learned potential has taken the relaxation's first steps. No distortion of lower symmetry was looked for, except any that an order of spins or orbitals brings, so the crystal may be unstable against one.", "Its volume ends 10% smaller than in the measured structure from which it began. The calculation leaves out thermal and zero-point expansion.", "The strongest bonds, judged by their lengths, form separate C₁₂H₂₁O₄N groups, and the shortest contact between those is H–O at 1.82 Å. Between atoms other than H it is O–N at 2.84 Å.", "No moments survive from a start with parallel spins.", "The band gap is indirect, from the zone-boundary point k = (0, 0.5, 0) to the zone-boundary point k = (0.5, −0.5, 0). The least direct gap lies at the zone-boundary point k = (0.5, 0, −0.5). Here k is in the reciprocal axes of the conventional cell."]}, "run_times": {"relaxation_and_ground_state": ["The learned potential PET-MAD, first guess at the structure, which DFT may not use (76 atoms): 2.3 min on 4 vCPUs (AMD EPYC).", "r²SCAN+rVV10 single point, 2 runs (76 atoms, 16 k-points, spin-polarised): 22 s each on 16 vCPUs (AMD EPYC).", "r²SCAN+rVV10 relaxation, 5 runs (76 atoms): from 14 s (16 k-points, 2 steps) to 56 s (16 k-points, 14 steps) on 16 vCPUs (AMD EPYC), summing to 2.8 min.", "r²SCAN+rVV10 single point with band energies, 2 runs (76 atoms, 16 k-points): 33 s (bands at 46 k-points) and 40 s (bands at 53 k-points) on 16 vCPUs (AMD EPYC).", "Together these used 86 vCPU-minutes."]}}